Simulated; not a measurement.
{"formula": "C10H14NO5P", "space_group": "P2_1", "property": "spin–orbit splittings at the band edges", "method": {"name": "r²SCAN with spin–orbit coupling", "program": "dft", "known_error": "In our tests on 11 semiconductors with no atom heavier than tellurium, r²SCAN's split-off energies were typically 5% under the measured ones (in Carrier and Wei, arXiv:cond-mat/0403409), while its gaps are usually too narrow, and its spin splittings have had only one test against measurement (Sakano et al., arXiv:1205.3005)."}, "notes": ["The bands, and so the gap, were made self-consistent with spin–orbit coupling, with no atom moved.", "Coordinates of k are in the reciprocal axes of the conventional cell.", "The remaining notes are on the crystal's structure and ground state.", "In a crystal of molecules, the gap in r²SCAN+rVV10 was typically 35 to 45% narrower than by G₀W₀ in our tests."], "values": {"r²SCAN_gap_without_the_coupling_eV": 3.93, "r²SCAN_gap_with_the_coupling_eV": 3.93, "valence_top_at": "zone-boundary point k = (0.5, 0.5, 0)", "conduction_bottom_at": "Γ", "valence_spin_splitting_meV": 0, "conduction_spin_splitting_meV": 0, "conduction_spin_splitting_coefficient_α_eV_Å": "under 0.05"}, "structure": {"cell": {"a": 4.792, "b": 5.177, "c": 22.731, "beta": 94.37}, "sites": [["C", "2a", 0.0423, -0.0528, 0.0928], ["C", "2a", 0.0031, 0.8812, 0.151], ["C", "2a", 0.0285, 0.634, 0.3493], ["C", "2a", 0.1172, 0.3313, 0.9535], ["C", "2a", 0.1268, 0.3239, 0.2724], ["C", "2a", 0.2009, 0.1989, 0.8377], ["C", "2a", 0.2065, 0.3261, 0.6438], ["C", "2a", 0.1816, 0, 0.2007], ["C", "2a", 0.3195, 0.1496, 0.9421], ["C", "2a", 0.3617, 0.0845, 0.884], ["H", "2a", 0.2021, 0.0874, 0.0838], ["H", "2a", 0.0815, 0.3828, 0.9986], ["H", "2a", 0.1341, 0.4805, 0.6139], ["H", "2a", 0.2351, 0.147, 0.7926], ["H", "2a", 0.1935, 0.7621, 0.4949], ["H", "2a", 0.2119, 0.7326, 0.3343], ["H", "2a", 0.2759, 0.4096, 0.6865], ["H", "2a", 0.262, 0.8871, 0.6997], ["H", "2a", 0.2907, 0.8521, 0.2282], ["H", "2a", 0.3378, 0.1304, 0.1849], ["H", "2a", 0.3832, 0.2335, 0.6251], ["H", "2a", 0.4442, 0.0594, 0.9783], ["H", "2a", 0.5211, 0.9451, 0.8746], ["H", "2a", 0.5571, 0.318, 0.4202], ["P", "2a", 0.1344, 0.4842, 0.4201], ["O", "2a", 0.0003, 0.1416, 0.2375], ["O", "2a", 0.1177, 0.8644, 0.5553], ["O", "2a", 0.2856, 0.6934, 0.4596], ["O", "2a", 0.3581, 0.2762, 0.4076], ["O", "2a", 0.3741, 0.3832, 0.2715], ["N", "2a", 0.0555, 0.9339, 0.693]], "relaxed_in": "r²SCAN+rVV10", "starting_structure": "a measured one from the Crystallography Open Database"}, "ground_state": {"method": "r²SCAN+rVV10", "program": "dft", "energy_above_hull_meV_per_atom": 168, "magnetic_order": "none"}, "notes_on_the_results": {"notes": ["Without the coupling, neither edge is a threefold level that lies clear of the other bands, so no split-off energy is given.", "Spins at the valence edge: the band's two branches lie within 1 meV of each other. At the zone-boundary point k = (0.5, 0.5, 0) the level is fourfold, or nearly, so no one linear coefficient describes it.", "Spins at the conduction edge: the band's two branches lie within 1 meV of each other. Near Γ they have no splitting that is linear in k, or one with a coefficient under 0.05 eV Å.", "The remaining notes are on the crystal's structure and ground state.", "Its volume ends 8% smaller and its cell's b ends 6% shorter than in the measured structure from which it began. The calculation leaves out thermal and zero-point expansion."]}, "run_times": {"this_property": ["r²SCAN single point, 2 runs (62 atoms): 13 s (25 k-points) and 60 s (84 k-points) on 16 vCPUs (Intel Xeon).", "r²SCAN single point with band energies, 2 runs (62 atoms, 25 k-points): 16 s (bands at 21 k-points) and 33 s (bands at 56 k-points) on 16 vCPUs (AMD EPYC).", "r²SCAN+SOC single point with band energies (62 atoms, 25 k-points, with a search for the band edges over many further k-points): 1.9 min on 16 vCPUs (AMD EPYC).", "Together these used 63 vCPU-minutes."]}}